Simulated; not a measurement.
{"material": "amorphous Ba₀.₈Si₀.₂O₁.₂ on GaN", "family": "amorphous insulators on GaN and silicon carbide", "design": {"channel": "GaN", "host": "Ba", "guest": "Si", "share": 0.2, "nitrogen": 0}, "what": "one periodic stack of amorphous Ba₀.₈Si₀.₂O₁.₂ and GaN(0001), with two interfaces", "formula": "Ba36Ga120H18N120O63Si9", "method": "Quenched from the melt with the learned potential PET-MAD, and partly relaxed in r²SCAN with the channel's inner planes held. The barriers use this stack's line-up, HSE06 edges for the channel, and dielectric-dependent PBE0 edges for the vibrating glass. The channel is two mirrored halves, whose backs are capped with hydrogen and face each other across a gap.", "check_against_measurements": {"summary": "Barriers for holes were compared with 18 photoemission values from three groups, mostly of simple oxides on GaN. A change of insulator within one group's values was 0.63 eV off, against 1.03 eV for predicting no change, but among the metal oxides alone it was hardly better than predicting no change. Barriers for electrons failed the same check (1.6 eV off, no better than no change), and oxynitrides, the interface's own dipole and the other properties are unchecked.", "properties": {"barrier for holes": {"bar": "missed, with an error in a change of 0.63 eV, where 0.5 was allowed and predicting no change gives 1.03", "least_change_taken_as_resolved": "0.65 eV"}}, "failed": {"barrier for electrons": "an error in a change of 1.63 eV, against a bar of 0.50 and 1.60 for predicting no change"}}, "known_limit": "Against 12 measured cases on GaN and SiC, ten of this method's conduction edges were within about 0.8 eV, as often high as low. MgO's was about 3 eV too low, and that of an oxide of Al and Ti 1.5 eV too high. So a change in the barrier for electrons between insulators was no better than predicting none.", "caveats": ["By our own rule, a cell is partly crystallised if its cations' strongest Bragg peak is over half a perfect crystal's. Glassy ones have 0.15 to 0.4 of it, and some lie between.", "The hybrid's gaps of these glasses can miss those of real films by about 2 eV either way. Silica's is 9.9 eV against a measured 8.9 (Afanas'ev and Stesmans, 2000), and MgO's barriers on GaN are 2.3 eV for holes and 0.1 for electrons, against a measured 1.2 and 2.8 (Supardan and colleagues, 2019)."], "quench_ps": 13.8, "partly_crystallised": false, "strongest_bragg_peak_of_the_cations": 0.25, "barriers_ev": {"electrons": 1.284, "holes": 0.472}, "r2scan_gap_at_one_k_point_ev": 1.796, "largest_force_left_ev_angstrom": 0.591, "structure_from_learned_potential": {"lattice_angstrom": [[9.567, 5.524, 0.0], [-9.567, 5.524, 0.0], [0.0, 0.0, 52.52]], "sites_fractional": [["Ga", 0.9993, 0.4983, 0.5356], ["Ga", 0.1732, 0.8357, 0.5378], ["Ga", 0.9933, 0.9931, 0.5363], ["Ga", 0.1718, 0.3418, 0.535], ["Ga", 0.3517, 0.6666, 0.529], ["Ga", 0.3302, 0.1708, 0.5374], ["Ga", 0.5026, 0.5198, 0.5296], ["Ga", 0.6484, 0.8178, 0.5301], ["Ga", 0.502, 0.9979, 0.5348], ["Ga", 0.6695, 0.3353, 0.5361], ["Ga", 0.8268, 0.6631, 0.5356], ["Ga", 0.8327, 0.1688, 0.5356], ["N", 0.1739, 0.665, 0.5247], ["N", 0.3353, 0.0052, 0.5238], ["N", 0.1613, 0.1658, 0.5238], ["N", 0.3298, 0.4942, 0.518], ["N", 0.4991, 0.8404, 0.5181], ["N", 0.5026, 0.3427, 0.5248], ["N", 0.6746, 0.6703, 0.5185], ["N", 0.8233, 0.995, 0.524], ["N", 0.6664, 0.1689, 0.5228], ["N", 0.8348, 0.5004, 0.5228], ["N", 0.0018, 0.8289, 0.5239], ["N", 0.9997, 0.3327, 0.5227], ["Ga", 0.1663, 0.6668, 0.4856], ["Ga", 0.3332, 0.0005, 0.4861], ["Ga", 0.1662, 0.1665, 0.486], ["Ga", 0.3318, 0.4981, 0.4822], ["Ga", 0.5003, 0.8354, 0.4823], ["Ga", 0.5003, 0.3331, 0.4857], ["Ga", 0.6688, 0.6672, 0.4826], ["Ga", 0.8332, 0.0005, 0.4855], ["Ga", 0.6668, 0.1669, 0.4854], ["Ga", 0.8332, 0.5, 0.4855], ["Ga", 0.0004, 0.8327, 0.4861], ["Ga", 0.0002, 0.3334, 0.4854], ["N", 0.0, 0.5, 0.4726], ["N", 0.1667, 0.8333, 0.4726], ["N", 0.0, 0.0, 0.4726], ["N", 0.1667, 0.3333, 0.4726], ["N", 0.3333, 0.6667, 0.4726], ["N", 0.3333, 0.1667, 0.4726], ["N", 0.5, 0.5, 0.4726], ["N", 0.6667, 0.8333, 0.4726], ["N", 0.5, 0.0, 0.4726], ["N", 0.6667, 0.3333, 0.4726], ["N", 0.8333, 0.6667, 0.4726], ["N", 0.8333, 0.1667, 0.4726], ["Ga", 0.0, 0.5, 0.4353], ["Ga", 0.1667, 0.8333, 0.4353], ["Ga", 0.0, 0.0, 0.4353], ["Ga", 0.1667, 0.3333, 0.4353], ["Ga", 0.3333, 0.6667, 0.4353], ["Ga", 0.3333, 0.1667, 0.4353], ["Ga", 0.5, 0.5, 0.4353], ["Ga", 0.6667, 0.8333, 0.4353], ["Ga", 0.5, 0.0, 0.4353], ["Ga", 0.6667, 0.3333, 0.4353], ["Ga", 0.8333, 0.6667, 0.4353], ["Ga", 0.8333, 0.1667, 0.4353], ["N", 0.1667, 0.6667, 0.4231], ["N", 0.3333, 1.0, 0.4231], ["N", 0.1667, 0.1667, 0.4231], ["N", 0.3333, 0.5, 0.4231], ["N", 0.5, 0.8333, 0.4231], ["N", 0.5, 0.3333, 0.4231], ["N", 0.6667, 0.6667, 0.4231], ["N", 0.8333, 1.0, 0.4231], ["N", 0.6667, 0.1667, 0.4231], ["N", 0.8333, 0.5, 0.4231], ["N", 0.0, 0.8333, 0.4231], ["N", 1.0, 0.3333, 0.4231], ["Ga", 0.1667, 0.6667, 0.3859], ["Ga", 0.3333, 1.0, 0.3859], ["Ga", 0.1667, 0.1667, 0.3859], ["Ga", 0.3333, 0.5, 0.3859], ["Ga", 0.5, 0.8333, 0.3859], ["Ga", 0.5, 0.3333, 0.3859], ["Ga", 0.6667, 0.6667, 0.3859], ["Ga", 0.8333, 1.0, 0.3859], ["Ga", 0.6667, 0.1667, 0.3859], ["Ga", 0.8333, 0.5, 0.3859], ["Ga", 0.0, 0.8333, 0.3859], ["Ga", 1.0, 0.3333, 0.3859], ["N", 0.0, 0.5, 0.3737], ["N", 0.1667, 0.8333, 0.3737], ["N", 0.0, 0.0, 0.3737], ["N", 0.1667, 0.3333, 0.3737], ["N", 0.3333, 0.6667, 0.3737], ["N", 0.3333, 0.1667, 0.3737], ["N", 0.5, 0.5, 0.3737], ["N", 0.6667, 0.8333, 0.3737], ["N", 0.5, 0.0, 0.3737], ["N", 0.6667, 0.3333, 0.3737], ["N", 0.8333, 0.6667, 0.3737], ["N", 0.8333, 0.1667, 0.3737], ["Ga", 0.0, 0.5, 0.3364], ["Ga", 0.1667, 0.8333, 0.3364], ["Ga", 0.0, 0.0, 0.3364], ["Ga", 0.1667, 0.3333, 0.3364], ["Ga", 0.3333, 0.6667, 0.3364], ["Ga", 0.3333, 0.1667, 0.3364], ["Ga", 0.5, 0.5, 0.3364], ["Ga", 0.6667, 0.8333, 0.3364], ["Ga", 0.5, 0.0, 0.3364], ["Ga", 0.6667, 0.3333, 0.3364], ["Ga", 0.8333, 0.6667, 0.3364], ["Ga", 0.8333, 0.1667, 0.3364], ["N", 0.1667, 0.6667, 0.3242], ["N", 0.3333, 1.0, 0.3242], ["N", 0.1667, 0.1667, 0.3242], ["N", 0.3333, 0.5, 0.3242], ["N", 0.5, 0.8333, 0.3242], ["N", 0.5, 0.3333, 0.3242], ["N", 0.6667, 0.6667, 0.3242], ["N", 0.8333, 1.0, 0.3242], ["N", 0.6667, 0.1667, 0.3242], ["N", 0.8333, 0.5, 0.3242], ["N", 0.0, 0.8333, 0.3242], ["N", 1.0, 0.3333, 0.3242], ["H", 0.3333, 1.0, 0.3048], ["H", 0.1667, 0.1667, 0.3048], ["H", 0.3333, 0.5, 0.3048], ["H", 0.5, 0.8333, 0.3048], ["H", 0.6667, 0.6667, 0.3048], ["H", 0.6667, 0.1667, 0.3048], ["H", 0.8333, 0.5, 0.3048], ["H", 0.0, 0.8333, 0.3048], ["H", 1.0, 0.3333, 0.3048], ["Ga", 0.9974, 0.4943, 0.998], ["Ga", 0.1666, 0.8379, 0.9992], ["Ga", 0.0014, 0.9962, 0.9996], ["Ga", 0.1715, 0.3399, 0.9977], ["Ga", 0.3416, 0.6892, 0.0001], ["Ga", 0.3531, 0.1709, 0.0004], ["Ga", 0.4959, 0.5032, 0.9996], ["Ga", 0.6733, 0.8344, 0.0091], ["Ga", 0.4882, 0.9871, 0.9987], ["Ga", 0.6439, 0.3149, 0.0015], ["Ga", 0.8258, 0.6514, 0.9997], ["Ga", 0.8303, 0.1611, 0.9975], ["N", 0.1633, 0.6682, 0.011], ["N", 0.331, 0.9971, 0.013], ["N", 0.1744, 0.1677, 0.0091], ["N", 0.3319, 0.5116, 0.0111], ["N", 0.51, 0.8374, 0.0153], ["N", 0.4977, 0.3435, 0.0145], ["N", 0.6661, 0.6636, 0.0126], ["N", 0.8407, 0.0024, 0.0128], ["N", 0.6613, 0.1555, 0.0114], ["N", 0.8247, 0.4842, 0.0116], ["N", 0.9931, 0.8244, 0.0113], ["N", 0.9996, 0.3277, 0.0107], ["Ga", 0.1655, 0.6666, 0.0487], ["Ga", 0.3331, 0.9994, 0.0497], ["Ga", 0.1687, 0.1678, 0.0482], ["Ga", 0.3328, 0.5016, 0.0487], ["Ga", 0.499, 0.8339, 0.0515], ["Ga", 0.4999, 0.3346, 0.0506], ["Ga", 0.6664, 0.6633, 0.0504], ["Ga", 0.8369, 0.0037, 0.0504], ["Ga", 0.6663, 0.1644, 0.0488], ["Ga", 0.8327, 0.4972, 0.0489], ["Ga", 0.9993, 0.8318, 0.0489], ["Ga", 0.0002, 0.3329, 0.0483], ["N", 0.0, 0.5, 0.0616], ["N", 0.1667, 0.8333, 0.0616], ["N", 0.0, 0.0, 0.0616], ["N", 0.1667, 0.3333, 0.0616], ["N", 0.3333, 0.6667, 0.0616], ["N", 0.3333, 0.1667, 0.0616], ["N", 0.5, 0.5, 0.0616], ["N", 0.6667, 0.8333, 0.0616], ["N", 0.5, 0.0, 0.0616], ["N", 0.6667, 0.3333, 0.0616], ["N", 0.8333, 0.6667, 0.0616], ["N", 0.8333, 0.1667, 0.0616], ["Ga", 0.0, 0.5, 0.0989], ["Ga", 0.1667, 0.8333, 0.0989], ["Ga", 0.0, 0.0, 0.0989], ["Ga", 0.1667, 0.3333, 0.0989], ["Ga", 0.3333, 0.6667, 0.0989], ["Ga", 0.3333, 0.1667, 0.0989], ["Ga", 0.5, 0.5, 0.0989], ["Ga", 0.6667, 0.8333, 0.0989], ["Ga", 0.5, 0.0, 0.0989], ["Ga", 0.6667, 0.3333, 0.0989], ["Ga", 0.8333, 0.6667, 0.0989], ["Ga", 0.8333, 0.1667, 0.0989], ["N", 0.1667, 0.6667, 0.1111], ["N", 0.3333, 1.0, 0.1111], ["N", 0.1667, 0.1667, 0.1111], ["N", 0.3333, 0.5, 0.1111], ["N", 0.5, 0.8333, 0.1111], ["N", 0.5, 0.3333, 0.1111], ["N", 0.6667, 0.6667, 0.1111], ["N", 0.8333, 1.0, 0.1111], ["N", 0.6667, 0.1667, 0.1111], ["N", 0.8333, 0.5, 0.1111], ["N", 0.0, 0.8333, 0.1111], ["N", 1.0, 0.3333, 0.1111], ["Ga", 0.1667, 0.6667, 0.1484], ["Ga", 0.3333, 1.0, 0.1484], ["Ga", 0.1667, 0.1667, 0.1484], ["Ga", 0.3333, 0.5, 0.1484], ["Ga", 0.5, 0.8333, 0.1484], ["Ga", 0.5, 0.3333, 0.1484], ["Ga", 0.6667, 0.6667, 0.1484], ["Ga", 0.8333, 1.0, 0.1484], ["Ga", 0.6667, 0.1667, 0.1484], ["Ga", 0.8333, 0.5, 0.1484], ["Ga", 0.0, 0.8333, 0.1484], ["Ga", 1.0, 0.3333, 0.1484], ["N", 0.0, 0.5, 0.1605], ["N", 0.1667, 0.8333, 0.1605], ["N", 0.0, 0.0, 0.1605], ["N", 0.1667, 0.3333, 0.1605], ["N", 0.3333, 0.6667, 0.1605], ["N", 0.3333, 0.1667, 0.1605], ["N", 0.5, 0.5, 0.1605], ["N", 0.6667, 0.8333, 0.1605], ["N", 0.5, 0.0, 0.1605], ["N", 0.6667, 0.3333, 0.1605], ["N", 0.8333, 0.6667, 0.1605], ["N", 0.8333, 0.1667, 0.1605], ["Ga", 0.0, 0.5, 0.1978], ["Ga", 0.1667, 0.8333, 0.1978], ["Ga", 0.0, 0.0, 0.1978], ["Ga", 0.1667, 0.3333, 0.1978], ["Ga", 0.3333, 0.6667, 0.1978], ["Ga", 0.3333, 0.1667, 0.1978], ["Ga", 0.5, 0.5, 0.1978], ["Ga", 0.6667, 0.8333, 0.1978], ["Ga", 0.5, 0.0, 0.1978], ["Ga", 0.6667, 0.3333, 0.1978], ["Ga", 0.8333, 0.6667, 0.1978], ["Ga", 0.8333, 0.1667, 0.1978], ["N", 0.1667, 0.6667, 0.21], ["N", 0.3333, 1.0, 0.21], ["N", 0.1667, 0.1667, 0.21], ["N", 0.3333, 0.5, 0.21], ["N", 0.5, 0.8333, 0.21], ["N", 0.5, 0.3333, 0.21], ["N", 0.6667, 0.6667, 0.21], ["N", 0.8333, 1.0, 0.21], ["N", 0.6667, 0.1667, 0.21], ["N", 0.8333, 0.5, 0.21], ["N", 0.0, 0.8333, 0.21], ["N", 1.0, 0.3333, 0.21], ["H", 0.3333, 1.0, 0.2294], ["H", 0.1667, 0.1667, 0.2294], ["H", 0.3333, 0.5, 0.2294], ["H", 0.5, 0.8333, 0.2294], ["H", 0.6667, 0.6667, 0.2294], ["H", 0.6667, 0.1667, 0.2294], ["H", 0.8333, 0.5, 0.2294], ["H", 0.0, 0.8333, 0.2294], ["H", 1.0, 0.3333, 0.2294], ["O", 0.9743, 0.9664, 0.9646], ["Ba", 0.3541, 0.8739, 0.6934], ["O", 0.098, 0.3794, 0.7189], ["Ba", 0.1826, 0.6763, 0.9375], ["O", 0.2201, 0.4092, 0.5677], ["O", 0.4164, 0.2903, 0.8093], ["O", 0.4778, 0.7651, 0.669], ["Ba", 0.0168, 0.1122, 0.7224], ["O", 0.4931, 0.1665, 0.6909], ["Si", 0.7807, 0.6411, 0.9385], ["O", 0.4995, 0.6703, 0.5547], ["O", 0.8793, 0.6967, 0.7453], ["O", 0.9155, 0.9926, 0.6812], ["O", 0.6885, 0.3223, 0.5723], ["Ba", 0.1321, 0.0753, 0.657], ["O", 0.4794, 0.6834, 0.856], ["O", 0.1354, 0.9037, 0.7835], ["O", 0.3606, 0.5948, 0.934], ["Ba", 0.5394, 0.5649, 0.8919], ["Si", 0.458, 0.2847, 0.7028], ["O", 0.1956, 0.3584, 0.9625], ["O", 0.6492, 0.207, 0.7777], ["O", 0.6703, 0.1109, 0.8633], ["Ba", 0.9606, 0.7749, 0.5957], ["O", 0.852, 0.5502, 0.8141], ["O", 0.0917, 0.6093, 0.7015], ["Ba", 0.3575, 0.4573, 0.6591], ["O", 0.8417, 0.3393, 0.6143], ["Si", 0.7962, 0.6493, 0.8268], ["Ba", 0.7709, 0.3294, 0.9416], ["O", 0.0026, 0.4986, 0.9636], ["O", 0.2907, 0.2314, 0.7009], ["Si", 0.0565, 0.9071, 0.9474], ["O", 0.7635, 0.5844, 0.9675], ["O", 0.8984, 0.4308, 0.7346], ["O", 0.9724, 0.4801, 0.5716], ["Ba", 0.8532, 0.1482, 0.6508], ["Ba", 0.1475, 0.1086, 0.8133], ["Ba", 0.6394, 0.3354, 0.6491], ["O", 0.2989, 0.7735, 0.635], ["O", 0.8459, 0.1986, 0.5719], ["Ba", 0.4166, 0.8642, 0.8664], ["Si", 0.4596, 0.7991, 0.6391], ["Ba", 0.8842, 0.8749, 0.7756], ["O", 0.4158, 0.9442, 0.8198], ["O", 0.7084, 0.7286, 0.9299], ["O", 0.7109, 0.5922, 0.8534], ["O", 0.1483, 0.2092, 0.7689], ["Ba", 0.0097, 0.1748, 0.9292], ["Ba", 0.0334, 0.5508, 0.6491], ["O", 0.48, 0.6876, 0.6209], ["Ba", 0.7059, 0.913, 0.5894], ["Ba", 0.9157, 0.2396, 0.7817], ["O", 0.3855, 0.9188, 0.7397], ["Ba", 0.139, 0.7502, 0.8218], ["O", 0.8058, 0.127, 0.9636], ["Si", 0.7107, 0.108, 0.893], ["O", 0.4723, 0.4852, 0.9654], ["O", 0.799, 0.0437, 0.7501], ["Ba", 0.9486, 0.7511, 0.8838], ["O", 0.5179, 0.9541, 0.5678], ["O", 0.5006, 0.197, 0.9751], ["Ba", 0.5913, 0.2175, 0.8259], ["O", 0.6977, 0.6699, 0.805], ["Ba", 0.3044, 0.4363, 0.7481], ["O", 0.1573, 0.7597, 0.8717], ["Ba", 0.6695, 0.1611, 0.7298], ["O", 0.9319, 0.8063, 0.8334], ["O", 0.1877, 0.8275, 0.5728], ["O", 0.7623, 0.6378, 0.5685], ["Si", 0.9994, 0.4415, 0.7103], ["O", 0.438, 0.3271, 0.6293], ["Ba", 0.3613, 0.121, 0.7669], ["O", 0.1246, 0.0053, 0.923], ["O", 0.7469, 0.5222, 0.9174], ["O", 0.5483, 0.4315, 0.6863], ["O", 0.1137, 0.2796, 0.6443], ["O", 0.5802, 0.9597, 0.6317], ["Ba", 0.2708, 0.6463, 0.5861], ["O", 0.3196, 0.6166, 0.7799], ["Ba", 0.6141, 0.8837, 0.9411], ["Ba", 0.7139, 0.4692, 0.771], ["O", 0.9057, 0.9522, 0.6254], ["O", 0.8994, 0.0718, 0.8129], ["O", 0.8546, 0.6173, 0.6531], ["Si", 0.3446, 0.4514, 0.9459], ["O", 0.5176, 0.3243, 0.7324], ["Ba", 0.1128, 0.197, 0.5944], ["O", 0.5744, 0.078, 0.9115], ["O", 0.893, 0.3572, 0.6862], ["O", 0.85, 0.2431, 0.9043], ["O", 0.3939, 0.8329, 0.9734], ["O", 0.9563, 0.7484, 0.9365], ["Ba", 0.7453, 0.7803, 0.6566], ["O", 0.3364, 0.1899, 0.5721], ["O", 0.1759, 0.8975, 0.9646], ["O", 0.9633, 0.9747, 0.5704], ["Ba", 0.81, 0.5775, 0.7045], ["Ba", 0.4095, 0.0392, 0.5967], ["Ba", 0.5125, 0.4468, 0.587], ["O", 0.7334, 0.9713, 0.8963], ["Ba", 0.7481, 0.9154, 0.8469], ["O", 0.341, 0.3504, 0.9229], ["Ba", 0.1227, 0.7152, 0.7526], ["Ba", 0.5041, 0.8815, 0.7799], ["Si", 0.8367, 0.3357, 0.5832], ["Ba", 0.4363, 0.5348, 0.8177], ["Ba", 0.3903, 0.1484, 0.9298]]}, "structure_after_r2scan": {"lattice_angstrom": [[9.567, 5.524, 0.0], [-9.567, 5.524, 0.0], [0.0, 0.0, 52.52]], "sites_fractional": [["Ga", 0.9988, 0.4984, 0.5356], ["Ga", 0.1724, 0.8358, 0.5379], ["Ga", 0.9939, 0.9944, 0.5364], ["Ga", 0.1716, 0.3417, 0.5352], ["Ga", 0.3518, 0.6674, 0.5295], ["Ga", 0.3306, 0.1705, 0.5372], ["Ga", 0.5022, 0.5196, 0.5298], ["Ga", 0.6488, 0.8182, 0.5305], ["Ga", 0.5019, 0.9983, 0.5349], ["Ga", 0.6696, 0.3357, 0.536], ["Ga", 0.8262, 0.6636, 0.5358], ["Ga", 0.8324, 0.1693, 0.5357], ["N", 0.1736, 0.6653, 0.5247], ["N", 0.335, 0.0046, 0.5237], ["N", 0.1619, 0.1664, 0.5237], ["N", 0.3296, 0.4949, 0.5182], ["N", 0.4995, 0.8405, 0.5182], ["N", 0.5029, 0.343, 0.5246], ["N", 0.6739, 0.6704, 0.5186], ["N", 0.8234, 0.9957, 0.5241], ["N", 0.6665, 0.1693, 0.5227], ["N", 0.8347, 0.501, 0.5228], ["N", 0.0013, 0.8295, 0.5239], ["N", 0.9998, 0.333, 0.5227], ["Ga", 0.1665, 0.6668, 0.4858], ["Ga", 0.3333, 0.0004, 0.4861], ["Ga", 0.1662, 0.1667, 0.4861], ["Ga", 0.3318, 0.4982, 0.4825], ["Ga", 0.5003, 0.8354, 0.4826], ["Ga", 0.5004, 0.3334, 0.4858], ["Ga", 0.6689, 0.6674, 0.4828], ["Ga", 0.8329, 0.0004, 0.4857], ["Ga", 0.6667, 0.1668, 0.4855], ["Ga", 0.8332, 0.5002, 0.4855], ["Ga", 0.0003, 0.8326, 0.4863], ["Ga", 0.0003, 0.3334, 0.4855], ["N", 0.0, 0.5, 0.4726], ["N", 0.1667, 0.8333, 0.4726], ["N", 0.0, 0.0, 0.4726], ["N", 0.1667, 0.3333, 0.4726], ["N", 0.3333, 0.6667, 0.4726], ["N", 0.3333, 0.1667, 0.4726], ["N", 0.5, 0.5, 0.4726], ["N", 0.6667, 0.8333, 0.4726], ["N", 0.5, 0.0, 0.4726], ["N", 0.6667, 0.3333, 0.4726], ["N", 0.8333, 0.6667, 0.4726], ["N", 0.8333, 0.1667, 0.4726], ["Ga", 0.0, 0.5, 0.4353], ["Ga", 0.1667, 0.8333, 0.4353], ["Ga", 0.0, 0.0, 0.4353], ["Ga", 0.1667, 0.3333, 0.4353], ["Ga", 0.3333, 0.6667, 0.4353], ["Ga", 0.3333, 0.1667, 0.4353], ["Ga", 0.5, 0.5, 0.4353], ["Ga", 0.6667, 0.8333, 0.4353], ["Ga", 0.5, 0.0, 0.4353], ["Ga", 0.6667, 0.3333, 0.4353], ["Ga", 0.8333, 0.6667, 0.4353], ["Ga", 0.8333, 0.1667, 0.4353], ["N", 0.1667, 0.6667, 0.4231], ["N", 0.3333, 1.0, 0.4231], ["N", 0.1667, 0.1667, 0.4231], ["N", 0.3333, 0.5, 0.4231], ["N", 0.5, 0.8333, 0.4231], ["N", 0.5, 0.3333, 0.4231], ["N", 0.6667, 0.6667, 0.4231], ["N", 0.8333, 1.0, 0.4231], ["N", 0.6667, 0.1667, 0.4231], ["N", 0.8333, 0.5, 0.4231], ["N", 0.0, 0.8333, 0.4231], ["N", 1.0, 0.3333, 0.4231], ["Ga", 0.1667, 0.6667, 0.3859], ["Ga", 0.3333, 1.0, 0.3859], ["Ga", 0.1667, 0.1667, 0.3859], ["Ga", 0.3333, 0.5, 0.3859], ["Ga", 0.5, 0.8333, 0.3859], ["Ga", 0.5, 0.3333, 0.3859], ["Ga", 0.6667, 0.6667, 0.3859], ["Ga", 0.8333, 1.0, 0.3859], ["Ga", 0.6667, 0.1667, 0.3859], ["Ga", 0.8333, 0.5, 0.3859], ["Ga", 0.0, 0.8333, 0.3859], ["Ga", 1.0, 0.3333, 0.3859], ["N", 0.0, 0.5, 0.3737], ["N", 0.1667, 0.8333, 0.3737], ["N", 0.0, 0.0, 0.3737], ["N", 0.1667, 0.3333, 0.3737], ["N", 0.3333, 0.6667, 0.3737], ["N", 0.3333, 0.1667, 0.3737], ["N", 0.5, 0.5, 0.3737], ["N", 0.6667, 0.8333, 0.3737], ["N", 0.5, 0.0, 0.3737], ["N", 0.6667, 0.3333, 0.3737], ["N", 0.8333, 0.6667, 0.3737], ["N", 0.8333, 0.1667, 0.3737], ["Ga", 0.0, 0.5, 0.3364], ["Ga", 0.1667, 0.8333, 0.3364], ["Ga", 0.0, 0.0, 0.3364], ["Ga", 0.1667, 0.3333, 0.3364], ["Ga", 0.3333, 0.6667, 0.3364], ["Ga", 0.3333, 0.1667, 0.3364], ["Ga", 0.5, 0.5, 0.3364], ["Ga", 0.6667, 0.8333, 0.3364], ["Ga", 0.5, 0.0, 0.3364], ["Ga", 0.6667, 0.3333, 0.3364], ["Ga", 0.8333, 0.6667, 0.3364], ["Ga", 0.8333, 0.1667, 0.3364], ["N", 0.1667, 0.6667, 0.3242], ["N", 0.3333, 1.0, 0.3242], ["N", 0.1667, 0.1667, 0.3242], ["N", 0.3333, 0.5, 0.3242], ["N", 0.5, 0.8333, 0.3242], ["N", 0.5, 0.3333, 0.3242], ["N", 0.6667, 0.6667, 0.3242], ["N", 0.8333, 1.0, 0.3242], ["N", 0.6667, 0.1667, 0.3242], ["N", 0.8333, 0.5, 0.3242], ["N", 0.0, 0.8333, 0.3242], ["N", 1.0, 0.3333, 0.3242], ["H", 0.3333, 1.0, 0.3048], ["H", 0.1667, 0.1667, 0.3048], ["H", 0.3333, 0.5, 0.3048], ["H", 0.5, 0.8333, 0.3048], ["H", 0.6667, 0.6667, 0.3048], ["H", 0.6667, 0.1667, 0.3048], ["H", 0.8333, 0.5, 0.3048], ["H", 0.0, 0.8333, 0.3048], ["H", 1.0, 0.3333, 0.3048], ["Ga", 0.0034, 0.5021, 0.9976], ["Ga", 0.1649, 0.8395, 0.999], ["Ga", 0.0018, 0.9998, 0.9993], ["Ga", 0.1718, 0.343, 0.9984], ["Ga", 0.3446, 0.6958, 0.9984], ["Ga", 0.3516, 0.1725, 0.0008], ["Ga", 0.4955, 0.5013, 0.999], ["Ga", 0.672, 0.8364, 0.0082], ["Ga", 0.4877, 0.9971, 0.9977], ["Ga", 0.645, 0.3159, 0.0023], ["Ga", 0.829, 0.6598, 0.9996], ["Ga", 0.8319, 0.167, 0.9976], ["N", 0.1672, 0.6731, 0.011], ["N", 0.3285, 0.9989, 0.0132], ["N", 0.1744, 0.171, 0.0095], ["N", 0.335, 0.5157, 0.0107], ["N", 0.5103, 0.8421, 0.0146], ["N", 0.4984, 0.3442, 0.0148], ["N", 0.6647, 0.6646, 0.0122], ["N", 0.8401, 0.0051, 0.0123], ["N", 0.6631, 0.1586, 0.0121], ["N", 0.8263, 0.4897, 0.0107], ["N", 0.994, 0.8294, 0.0118], ["N", 0.001, 0.3334, 0.0109], ["Ga", 0.1666, 0.6674, 0.0485], ["Ga", 0.3328, 0.9993, 0.0497], ["Ga", 0.1687, 0.1681, 0.0482], ["Ga", 0.3335, 0.5029, 0.0483], ["Ga", 0.4989, 0.8341, 0.0508], ["Ga", 0.4997, 0.3347, 0.0508], ["Ga", 0.666, 0.6637, 0.05], ["Ga", 0.8367, 0.0037, 0.05], ["Ga", 0.6661, 0.1642, 0.049], ["Ga", 0.8329, 0.4979, 0.0485], ["Ga", 0.9997, 0.8327, 0.049], ["Ga", 0.0002, 0.3337, 0.0483], ["N", 0.0, 0.5, 0.0616], ["N", 0.1667, 0.8333, 0.0616], ["N", 0.0, 0.0, 0.0616], ["N", 0.1667, 0.3333, 0.0616], ["N", 0.3333, 0.6667, 0.0616], ["N", 0.3333, 0.1667, 0.0616], ["N", 0.5, 0.5, 0.0616], ["N", 0.6667, 0.8333, 0.0616], ["N", 0.5, 0.0, 0.0616], ["N", 0.6667, 0.3333, 0.0616], ["N", 0.8333, 0.6667, 0.0616], ["N", 0.8333, 0.1667, 0.0616], ["Ga", 0.0, 0.5, 0.0989], ["Ga", 0.1667, 0.8333, 0.0989], ["Ga", 0.0, 0.0, 0.0989], ["Ga", 0.1667, 0.3333, 0.0989], ["Ga", 0.3333, 0.6667, 0.0989], ["Ga", 0.3333, 0.1667, 0.0989], ["Ga", 0.5, 0.5, 0.0989], ["Ga", 0.6667, 0.8333, 0.0989], ["Ga", 0.5, 0.0, 0.0989], ["Ga", 0.6667, 0.3333, 0.0989], ["Ga", 0.8333, 0.6667, 0.0989], ["Ga", 0.8333, 0.1667, 0.0989], ["N", 0.1667, 0.6667, 0.1111], ["N", 0.3333, 1.0, 0.1111], ["N", 0.1667, 0.1667, 0.1111], ["N", 0.3333, 0.5, 0.1111], ["N", 0.5, 0.8333, 0.1111], ["N", 0.5, 0.3333, 0.1111], ["N", 0.6667, 0.6667, 0.1111], ["N", 0.8333, 1.0, 0.1111], ["N", 0.6667, 0.1667, 0.1111], ["N", 0.8333, 0.5, 0.1111], ["N", 0.0, 0.8333, 0.1111], ["N", 1.0, 0.3333, 0.1111], ["Ga", 0.1667, 0.6667, 0.1484], ["Ga", 0.3333, 1.0, 0.1484], ["Ga", 0.1667, 0.1667, 0.1484], ["Ga", 0.3333, 0.5, 0.1484], ["Ga", 0.5, 0.8333, 0.1484], ["Ga", 0.5, 0.3333, 0.1484], ["Ga", 0.6667, 0.6667, 0.1484], ["Ga", 0.8333, 1.0, 0.1484], ["Ga", 0.6667, 0.1667, 0.1484], ["Ga", 0.8333, 0.5, 0.1484], ["Ga", 0.0, 0.8333, 0.1484], ["Ga", 1.0, 0.3333, 0.1484], ["N", 0.0, 0.5, 0.1605], ["N", 0.1667, 0.8333, 0.1605], ["N", 0.0, 0.0, 0.1605], ["N", 0.1667, 0.3333, 0.1605], ["N", 0.3333, 0.6667, 0.1605], ["N", 0.3333, 0.1667, 0.1605], ["N", 0.5, 0.5, 0.1605], ["N", 0.6667, 0.8333, 0.1605], ["N", 0.5, 0.0, 0.1605], ["N", 0.6667, 0.3333, 0.1605], ["N", 0.8333, 0.6667, 0.1605], ["N", 0.8333, 0.1667, 0.1605], ["Ga", 0.0, 0.5, 0.1978], ["Ga", 0.1667, 0.8333, 0.1978], ["Ga", 0.0, 0.0, 0.1978], ["Ga", 0.1667, 0.3333, 0.1978], ["Ga", 0.3333, 0.6667, 0.1978], ["Ga", 0.3333, 0.1667, 0.1978], ["Ga", 0.5, 0.5, 0.1978], ["Ga", 0.6667, 0.8333, 0.1978], ["Ga", 0.5, 0.0, 0.1978], ["Ga", 0.6667, 0.3333, 0.1978], ["Ga", 0.8333, 0.6667, 0.1978], ["Ga", 0.8333, 0.1667, 0.1978], ["N", 0.1667, 0.6667, 0.21], ["N", 0.3333, 1.0, 0.21], ["N", 0.1667, 0.1667, 0.21], ["N", 0.3333, 0.5, 0.21], ["N", 0.5, 0.8333, 0.21], ["N", 0.5, 0.3333, 0.21], ["N", 0.6667, 0.6667, 0.21], ["N", 0.8333, 1.0, 0.21], ["N", 0.6667, 0.1667, 0.21], ["N", 0.8333, 0.5, 0.21], ["N", 0.0, 0.8333, 0.21], ["N", 1.0, 0.3333, 0.21], ["H", 0.3333, 1.0, 0.2294], ["H", 0.1667, 0.1667, 0.2294], ["H", 0.3333, 0.5, 0.2294], ["H", 0.5, 0.8333, 0.2294], ["H", 0.6667, 0.6667, 0.2294], ["H", 0.6667, 0.1667, 0.2294], ["H", 0.8333, 0.5, 0.2294], ["H", 0.0, 0.8333, 0.2294], ["H", 1.0, 0.3333, 0.2294], ["O", 0.9789, 0.9787, 0.9643], ["Ba", 0.3532, 0.8752, 0.6959], ["O", 0.1403, 0.4309, 0.7204], ["Ba", 0.1964, 0.699, 0.936], ["O", 0.2199, 0.4052, 0.5681], ["O", 0.4296, 0.3528, 0.7972], ["O", 0.4712, 0.7625, 0.6692], ["Ba", 0.0224, 0.1553, 0.723], ["O", 0.4983, 0.1673, 0.6897], ["Si", 0.7841, 0.6762, 0.9374], ["O", 0.4988, 0.6705, 0.555], ["O", 0.8688, 0.7001, 0.7464], ["O", 0.9219, 0.0063, 0.6826], ["O", 0.6893, 0.3251, 0.5719], ["Ba", 0.1389, 0.0816, 0.6598], ["O", 0.5302, 0.754, 0.8605], ["O", 0.1279, 0.9201, 0.7853], ["O", 0.3715, 0.6174, 0.9431], ["Ba", 0.5409, 0.5934, 0.8936], ["Si", 0.4592, 0.2808, 0.7026], ["O", 0.1917, 0.3613, 0.9634], ["O", 0.6384, 0.2119, 0.7801], ["O", 0.6966, 0.1631, 0.8627], ["Ba", 0.9591, 0.779, 0.5964], ["O", 0.8426, 0.546, 0.8164], ["O", 0.0861, 0.6279, 0.7019], ["Ba", 0.3568, 0.4656, 0.6594], ["O", 0.8403, 0.3408, 0.6141], ["Si", 0.7785, 0.637, 0.8296], ["Ba", 0.7798, 0.3647, 0.9441], ["O", 0.0161, 0.52, 0.9633], ["O", 0.289, 0.2116, 0.7045], ["Si", 0.0653, 0.9262, 0.9465], ["O", 0.7841, 0.6233, 0.9661], ["O", 0.9141, 0.4412, 0.7366], ["O", 0.9726, 0.4802, 0.5714], ["Ba", 0.8581, 0.1545, 0.6517], ["Ba", 0.1676, 0.1435, 0.8117], ["Ba", 0.6346, 0.338, 0.6486], ["O", 0.295, 0.7708, 0.6343], ["O", 0.8438, 0.1993, 0.5717], ["Ba", 0.4351, 0.9158, 0.8692], ["Si", 0.4557, 0.7978, 0.6393], ["Ba", 0.8759, 0.8903, 0.7761], ["O", 0.3987, 0.987, 0.8244], ["O", 0.7032, 0.7583, 0.931], ["O", 0.6614, 0.5427, 0.8514], ["O", 0.1335, 0.2218, 0.769], ["Ba", 0.0154, 0.1968, 0.9282], ["Ba", 0.0312, 0.5559, 0.6512], ["O", 0.4769, 0.686, 0.6213], ["Ba", 0.7041, 0.9166, 0.5905], ["Ba", 0.906, 0.2473, 0.786], ["O", 0.3802, 0.931, 0.7418], ["Ba", 0.1419, 0.7778, 0.8249], ["O", 0.8102, 0.1499, 0.9634], ["Si", 0.739, 0.1762, 0.8927], ["O", 0.462, 0.4531, 0.9651], ["O", 0.7987, 0.0614, 0.7527], ["Ba", 0.9289, 0.6464, 0.8828], ["O", 0.5136, 0.9546, 0.568], ["O", 0.5004, 0.1906, 0.9761], ["Ba", 0.5914, 0.257, 0.8275], ["O", 0.7046, 0.6847, 0.8073], ["Ba", 0.3167, 0.4616, 0.7574], ["O", 0.1766, 0.7564, 0.8759], ["Ba", 0.6763, 0.1768, 0.7313], ["O", 0.9072, 0.7769, 0.8435], ["O", 0.1838, 0.8266, 0.5728], ["O", 0.7627, 0.6421, 0.5686], ["Si", 0.0181, 0.4634, 0.7122], ["O", 0.4295, 0.3221, 0.6286], ["Ba", 0.3495, 0.1331, 0.7622], ["O", 0.1582, 0.047, 0.9266], ["O", 0.7299, 0.5427, 0.9185], ["O", 0.5332, 0.4247, 0.6852], ["O", 0.1157, 0.2822, 0.645], ["O", 0.5759, 0.9578, 0.6317], ["Ba", 0.2655, 0.6433, 0.5869], ["O", 0.326, 0.6456, 0.7874], ["Ba", 0.6215, 0.9288, 0.9394], ["Ba", 0.6911, 0.4752, 0.7737], ["O", 0.9029, 0.9536, 0.6262], ["O", 0.9161, 0.0774, 0.8147], ["O", 0.843, 0.611, 0.6546], ["Si", 0.3414, 0.4607, 0.9478], ["O", 0.538, 0.3307, 0.7306], ["Ba", 0.1179, 0.1949, 0.5959], ["O", 0.5965, 0.1316, 0.9106], ["O", 0.9158, 0.3611, 0.689], ["O", 0.8678, 0.3262, 0.9028], ["O", 0.396, 0.8476, 0.9729], ["O", 0.956, 0.7824, 0.9303], ["Ba", 0.7493, 0.788, 0.6592], ["O", 0.3381, 0.1885, 0.5717], ["O", 0.1596, 0.8833, 0.9645], ["O", 0.9651, 0.9786, 0.5704], ["Ba", 0.7968, 0.5655, 0.7069], ["Ba", 0.4043, 0.0358, 0.5976], ["Ba", 0.5085, 0.4474, 0.5873], ["O", 0.7846, 0.0572, 0.8993], ["Ba", 0.7901, 0.9481, 0.8538], ["O", 0.3286, 0.3824, 0.9208], ["Ba", 0.1068, 0.7217, 0.7553], ["Ba", 0.4981, 0.9176, 0.7845], ["Si", 0.8361, 0.3369, 0.5832], ["Ba", 0.4511, 0.5757, 0.8229], ["Ba", 0.4159, 0.2083, 0.9303]]}, "definitions": "The barrier for holes is the channel's valence edge less the insulator's, and that for electrons is the insulator's conduction edge less the channel's. By our own rule, the glass's valence edge passes over one filled level for every 20 anions, which in oxides usually puts it 0.2 to 0.7 eV under the highest, and with nitrogen can put it further. Its conduction edge passes over up to as many empty levels that are spread over fewer than ten atoms.", "run_times": ["r²SCAN and HSE06 on the channel's crystal (4 atoms): 11 s on 16 vCPUs (Intel Xeon).", "melt, quench and vibrations of the glass with PET-MAD, 6 runs (99 atoms): 1,339 to 1,842 s each on 4 vCPUs (AMD EPYC).", "r²SCAN relaxation of the glass in the DFT code, 6 runs (99 atoms): 392 to 1,253 s each on 16 vCPUs (Intel Xeon).", "levels of the glass in the DFT code, once with HSE06 and twice with dielectric-dependent PBE0, 6 runs (99 atoms): 491 to 1,026 s each on 16 vCPUs (Intel Xeon).", "melt and quench of the insulator on the channel with PET-MAD, 10 runs (276 atoms): 1,271 to 3,115 s each on 16 vCPUs (AMD EPYC).", "r²SCAN relaxation of the stack in the DFT code, 10 runs (366 atoms): 627 to 1,611 s each on 16 vCPUs (Intel Xeon)."]}